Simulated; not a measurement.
{"formula": "Hf4Ni2Ga5", "space_group": "P2/m", "property": "optical response and colour of a metal", "method": {"name": "r²SCAN", "program": "dft", "known_error": "In our tests on 21 metals, its reflectance near 633 nm missed the measured one by 4 percentage points in the median, but by 19 to 28 in copper, TiN and AuAl₂, and in an earlier test by 38 in VN."}, "notes": ["The spectrum is that of independent particles, without local fields or spin–orbit coupling. The free electrons' damping isn't calculated, but taken as 0.1 eV. The transitions between bands are smeared by 0.1 eV, and their lifetimes, which would smooth peaks and dips, are left out.", "A reflectance is a flat surface's at normal incidence, and the colour is that of its mirror reflection in daylight. They and ε are means over polarisations. The film is free-standing and has that mean ε, and the sunlight is AM1.5G. The sphere is far smaller than the wavelength, and a value for a range is a mean over photon energy.", "The lowest plasmon is taken as the first energy at which ε₁ rises through zero with an ε₂ under 2, or under 5 if that zero is sharp. The strongest peak of energy loss can lie far higher. Over 8 eV ε₁ often grazes zero, so the plasmon can be many eV wide, and another zero could have counted. Its energy hasn't been tested against measurement."], "structure": {"cell": {"a": 6.757, "b": 3.218, "c": 8.519, "beta": 94.09}, "sites": [["Hf", "2m", 0.2612, 0, 0.5586], ["Hf", "2m", 0.3239, 0, 0.132], ["Ni", "2n", 0.428, 0.5, 0.3629], ["Ga", "1b", 0, 0.5, 0], ["Ga", "2n", 0.0511, 0.5, 0.3135], ["Ga", "2n", 0.3257, 0.5, 0.8457]], "relaxed_in": "r²SCAN", "starting_structure": "a guess, made by putting other elements into a structure that a learned potential had relaxed, and scaling its cell"}, "values": {"unscreened_plasma_energy_of_free_electrons_eV": 3.79, "least_unscreened_plasma_energy_over_polarisations_eV": 3.02, "polarisation_of_plasmon_and_onset": "in the direction in which the crystal conducts best", "lowest_plasmon_eV": 16.48, "interband_onset_eV": null, "reflectance_percent": {"450 nm": 52, "550 nm": 52, "633 nm": 52, "650 nm": 53}, "permittivity_at_633_nm": {"ε1": 4.3, "ε2": 22}, "interband_ε2": {"0.5 eV": 66, "0.75 eV": 49, "1 eV": 35, "1.25 eV": 27, "1.5 eV": 22, "2 eV": 22, "3 eV": 18, "5 eV": 10}, "colour_CIELAB": {"L*": 77, "a*": 0, "b*": 1, "C*": 1}, "sunlight_absorbed_by_an_opaque_piece_percent": 43, "daylight_through_a_10_nm_film_percent": 21, "width_of_hyperbolic_range_eV": 0.0, "absorption_of_a_small_sphere_in_water_um2_per_um3": {"400 to 700 nm": 12, "700 to 1350 nm": 5.2}, "mean_interband_ε2_from_800_to_2500_nm": 38}, "ground_state": {"method": "r²SCAN", "program": "dft", "energy_above_hull_meV_per_atom": 108, "magnetic_order": "none"}, "notes_on_the_results": {"notes": ["The free electrons' plasma energy is 3.79 eV (4.7 along b, 3.4 at 25° from a and 3.0 at 29° from c). The plasmon is given for light polarised in the direction in which the crystal conducts best. That polarisation's ε₁ first rises through zero at 1.46 eV, but with an ε₂ of 24 that is too damped to count as a plasmon. The lowest zero that is sharp, or has little loss, is the plasmon at 16.48 eV.", "For light polarised in the direction in which the crystal conducts best, the ε₂ of the transitions between bands is already over 1 at 0.3 eV, the lowest energy that is looked at, so no onset is given. A clear window, in which it stays under 1 just above the plasmon, is looked for only where the plasmon lies under 5 eV.", "At 633 nm, depending on the polarisation, the reflectance runs from 50 to 55%, a contrast of 6 points by the unrounded values.", "The absorption of a small sphere of it in water has no strong, clear peak between 0.5 and 5 eV, but rises to 51 μm² per μm³ by 5 eV. The sphere's plasmon needs ε₁ near −3.5 and a small ε₂.", "From 2.58 eV to 3.74 eV, ε₁ is negative for one polarisation and positive for another, and that is the widest of several such stretches. But to count as hyperbolic it has to be larger in size than ε₂ in both, and no such range is 0.05 eV wide. Within that stretch it comes nearest at 3.48 eV, where ε is −3.2 + 16i at 24° from c and 1.8 + 17i at 20° from a."]}, "run_times": {"this_property": ["r²SCAN single point with independent-particle optics (11 atoms, 320 k-points, 160-point k-mesh for the optics, 191 bands, k·p interpolation between the k-points): 52 s on 16 vCPUs (AMD EPYC)."]}}